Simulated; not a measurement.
{"formula": "CaMgGa", "space_group": "P-62m", "property": "orbital make-up of the electronic states", "method": {"name": "r²SCAN, with Löwdin's projections of the states", "program": "our DFT code", "known_error": "In our tests on 61 crystals, our DFT code and VASP agreed within 0.05 eV on a centre and 1 point on a share nine times in ten, but another choice of orbitals often changes a share by 10 to 60% of itself, and typically moves a centre by 0.1 eV, or by 0.3 for an early metal's d and 0.7 for a metal's p."}, "notes": ["Our DFT code projects the states on free atoms' orbitals, made orthogonal by Löwdin's method, and our own script averages over energy, so counts and shares are approximate.", "A shell's centre is the mean energy of the middle 80% of its filled states, over all its element's atoms, and its marks are the means around their 10% and 90% points. Its count includes its share of the bonds, so a formally empty shell has one too.", "Energies are from the Fermi level, and states are counted down to −17 eV. A shell may have gaps between its marks, so its centre is a mean and needn't be a level. Weight in a distant band can pull a mark far out, and the centre too.", "Densities of states are of both spins, and are converged to about 5%, except beside narrow peaks and in dips. Those at the Fermi level are averaged over about 0.1 eV, so beside a steep edge they take in its tail.", "The rest of the states lies in shells that aren't named, such as most elements' outer s, or in no orbital, as between the atoms. Most metals' empty p shells aren't projected on, so their neighbours' counts and shares take in part of that weight.", "The empty d shell of Ca is projected on for the shares, and not for the counts.", "The d shell of Ca is wide enough to take in part of the neighbours' states, so its weight at the Fermi level can be too high."], "structure": {"cell": {"a": 7.679, "c": 4.271}, "sites": [["Ca", "3f", 0.4147, 0, 0], ["Mg", "3g", 0.7566, 0, 0.5], ["Ga", "1a", 0, 0, 0], ["Ga", "2d", "1/3", "2/3", 0.5]], "relaxed_in": "r²SCAN", "starting_structure": "a calculated one from the Alexandria database"}, "values": {"filled_shells": {"Ga 4s": {"electrons_per_atom": 1.7, "centre_eV": -5.92, "lower_mark_eV": -7.1, "upper_mark_eV": -2.7}, "Ga 4p": {"electrons_per_atom": 3.5, "centre_eV": -1.4, "lower_mark_eV": -3.3, "upper_mark_eV": -0.2}}, "states_at_the_fermi_level_per_eV_per_atom": 0.62, "mean_states_per_eV_per_atom_in_ranges_from_the_fermi_level": {"−1.5 to 0 eV": 0.6, "−0.3 to 0 eV": 0.66, "0 to 0.3 eV": 0.5, "0 to 1.5 eV": 0.35}, "shares_at_the_fermi_level_percent": {"Ga 4p": 63, "Ca 3d": 27, "Ga 4s": 1, "the rest": 9}, "states_at_the_fermi_level_per_eV_per_atom_of_its_element": {"Ca 3d": 0.5, "Ga 4s": 0.017, "Ga 4p": 1.16}}, "ground_state": {"method": "r²SCAN", "program": "our DFT code", "energy_above_hull_meV_per_atom": 0, "magnetic_order": "none"}, "notes_on_the_results": {"notes": ["Within 1.5 eV of the Fermi level the density of states, per eV and atom and averaged over about 0.1 eV, is highest (0.74) at −0.35 eV. It stays above half of that from −1.73 to +0.28 eV, which reaches beyond those 1.5 eV. Within 1.5 eV of the Fermi level it is lowest (0.18) at +0.95 eV."]}, "run_times": {"this_property": ["Our DFT code, r²SCAN single point with density of states, 2 runs (9 atoms, 288 k-points, 1,500-point k-mesh for the density of states): 20 to 24 s each on 16 vCPUs (AMD EPYC).", "Of these, the runs added for the analysis of the shells (methods run: r²SCAN) used 6.4 vCPU-minutes.", "Of these, the runs added for the analysis of the Fermi level (methods run: r²SCAN) used 5.3 vCPU-minutes.", "A calculation may also rest on runs that weren't added for it."]}}